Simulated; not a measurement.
{"formula": "HfRh5Ge", "space_group": "P4/mmm", "property": "optical response and colour of a metal", "method": {"name": "r²SCAN", "program": "dft", "known_error": "In our tests on 21 metals, its reflectance near 633 nm missed the measured one by 4 percentage points in the median, but by 19 to 28 in copper, TiN and AuAl₂, and in an earlier test by 38 in VN."}, "notes": ["The spectrum is that of independent particles, without local fields or spin–orbit coupling. The free electrons' damping isn't calculated, but taken as 0.1 eV. The transitions between bands are smeared by 0.1 eV, and their lifetimes, which would smooth peaks and dips, are left out.", "A reflectance is a flat surface's at normal incidence, and the colour is that of its mirror reflection in daylight. They and ε are means over polarisations. The film is free-standing and has that mean ε, and the sunlight is AM1.5G. The sphere is far smaller than the wavelength, and a value for a range is a mean over photon energy. The dip is the lowest clear local minimum from 390 to 750 nm, and its place is only rough.", "The lowest plasmon is taken as the first energy at which ε₁ rises through zero with an ε₂ under 2, or under 5 if that zero is sharp. The strongest peak of energy loss can lie far higher. Over 8 eV ε₁ often grazes zero, so the plasmon can be many eV wide, and another zero could have counted. Its energy hasn't been tested against measurement."], "values": {"unscreened_plasma_energy_of_free_electrons_eV": 4.85, "least_unscreened_plasma_energy_over_polarisations_eV": 4.79, "polarisation_of_plasmon_and_onset": "none, as they are those of the mean ε", "lowest_plasmon_eV": 22.06, "interband_onset_eV": null, "reflectance_percent": {"450 nm": 59, "550 nm": 51, "633 nm": 55, "650 nm": 57}, "permittivity_at_633_nm": {"ε1": -1.7, "ε2": 18}, "dip_in_reflectance": {"wavelength_nm": 570, "reflectance_percent": 49}, "interband_ε2": {"0.5 eV": 76, "0.75 eV": 54, "1 eV": 45, "1.25 eV": 34, "1.5 eV": 25, "2 eV": 17, "3 eV": 16, "5 eV": 9.8}, "plasmonic_quality_−ε1/ε2_at_633_nm": 0.09, "colour_CIELAB": {"L*": 77, "a*": 2, "b*": -7, "C*": 7}, "sunlight_absorbed_by_an_opaque_piece_percent": 38, "daylight_through_a_10_nm_film_percent": 22, "width_of_hyperbolic_range_eV": 0.0, "absorption_of_a_small_sphere_in_water_um2_per_um3": {"400 to 700 nm": 12, "700 to 1350 nm": 4.7}, "mean_interband_ε2_from_800_to_2500_nm": 45}, "structure": {"cell": {"a": 4.004, "c": 6.659}, "sites": [["Hf", "1a", 0, 0, 0], ["Rh", "1c", 0.5, 0.5, 0], ["Rh", "4i", 0, 0.5, 0.2843], ["Ge", "1d", 0.5, 0.5, 0.5]], "relaxed_in": "r²SCAN", "starting_structure": "a calculated one from the Alexandria database"}, "ground_state": {"method": "r²SCAN", "program": "dft", "energy_above_hull_meV_per_atom": 78, "magnetic_order": "none"}, "notes_on_the_results": {"notes": ["The free electrons' plasma energy is 4.85 eV (4.9 across c and 4.8 along c). The mean ε₁ first rises through zero at 2.01 eV, but with an ε₂ of 18 that is too damped to count as a plasmon. The lowest zero that is sharp, or has little loss, is the plasmon at 22.06 eV.", "Up to 8 eV, the mean ε₂ of the transitions between bands has local peaks of 26 at 2.6 eV and 16 at 3.6 eV. It is already over 1 at 0.3 eV, the lowest energy that is looked at, so no onset is given. A clear window, in which it stays under 1 just above the plasmon, is looked for only where the plasmon lies under 5 eV.", "At 633 nm, by axis, ε is 0.19 + 19i across c and −5.5 + 17i along c. Depending on the polarisation, it reflects 53% across c and 58% along c, a contrast of 5 points.", "Between 0.5 and 5 eV, a small sphere of it in water absorbs with its most prominent peak at 2.04 eV, where its cross-section for each volume is 12 μm² per μm³ and ε is −2.7 + 16i for the polarisation that absorbs most. By 5 eV that cross-section has risen further, to 55. The sphere's plasmon needs ε₁ near −3.5 and a small ε₂.", "From 2.96 eV to 3.50 eV, ε₁ is negative for one polarisation and positive for another, and that is the widest of several such stretches. But to count as hyperbolic it has to be larger in size than ε₂ in both, and no such range is 0.05 eV wide. Within that stretch it comes nearest at 3.23 eV, where ε is −6.4 + 12i across c and 7.0 + 13i along c."]}, "run_times": {"this_property": ["r²SCAN single point with independent-particle optics (7 atoms, 576 k-points, 127 bands, k·p interpolation between the k-points): 2.1 min on 4 vCPUs (Intel Xeon)."]}}